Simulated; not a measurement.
{"formula": "SrCa3Pu2N6", "space_group": "C2/m", "property": "Bader charges", "method": {"name": "r²SCAN, with Bader's analysis of the density", "program": "our DFT code", "known_error": "In our tests on over 100 crystals, our DFT code's and VASP's mean charges of an element differed by 0.01 e in the median, and by about 0.3 e at most, in perchlorates, where our DFT code's match a calculation with all the electrons."}, "notes": ["Sites are numbered by element in the order of the structure's list, and are given only where an element's atoms differ by 0.05 e or more.", "A Bader charge is not an oxidation state: in a salt it's usually smaller, and in an alloy it also counts how the atoms share the space.", "Our own script averages the atoms' charges, and gives any maximum of the density on a bond between two like atoms of a non-metal or metalloid to those atoms.", "The values leave out spin–orbit coupling.", "The remaining notes are on the crystal's structure and ground state.", "A partly filled 5f shell has several states in r²SCAN, and a calculation can end in one that is up to 0.1 eV per atom above the lowest, with another gap and another ranking of the magnetic orders.", "r²SCAN puts the filled 5f levels of plutonium too high and the empty ones too low, so the real gap may be much wider than r²SCAN's. Spin–orbit coupling, which is left out, splits the 5f bands of plutonium, and may change the band gap markedly.", "r²SCAN can choose the wrong magnetic order, or give one to a crystal that really has none."], "caution": "The crystal's structure or ground state is in some doubt; see the notes after the results.", "structure": {"cell": {"a": 14.965, "b": 3.577, "c": 7.118, "beta": 102.98}, "sites": [["Sr", "2a", 0, 0, 0], ["Ca", "2c", 0, 0, 0.5], ["Ca", "4i", 0.3307, 0, 0.1569], ["Pu", "4i", 0.3309, 0, 0.6679], ["N", "4i", 0.1719, 0, 0.1139], ["N", "4i", 0.1841, 0, 0.5873], ["N", "4i", 0.4707, 0, 0.7195]], "relaxed_in": "r²SCAN", "starting_structure": "a calculated one from the Alexandria database"}, "values": {"mean_charges_e": {"Sr": 1.43, "Ca": 1.46, "Pu": 2.05, "N": -1.65}, "charges_of_unlike_sites_e": {"N1": -1.76, "N2": -1.58, "N3": -1.61}, "mean_basin_volumes_Å3": {"Sr": 16.4, "Ca": 12.8, "Pu": 16.3, "N": 16.4}}, "ground_state": {"method": "r²SCAN", "program": "our DFT code", "energy_above_hull_meV_per_atom": 26, "magnetic_order": "ferromagnetic", "kind_of_order_is_decided_in_this_method": false}, "notes_on_the_results": {"notes": ["The remaining notes are on the crystal's structure and ground state.", "The ground state's moments on plutonium are the spins alone, without the orbital moments that spin–orbit coupling brings. The real moments on plutonium, and their order, may be quite different, or they may vanish.", "The magnetic order is undecided, since an order that lay near or below parallel spins in rougher runs has no final run on this structure.", "The gap depends on the magnetic order: on the k-points of the final runs in r²SCAN, an order with opposed spins at +10.5 meV per Pu has a gap about 0.3 eV wider than the given order's.", "A distortion to a lower symmetry shifts atoms by up to 0.01 Å, which is averaged out in the structure that is given."]}, "run_times": {"this_property": ["Our DFT code, r²SCAN single point with Bader charges (48 atoms, 160 k-points, spin-polarised): 40 min on 16 vCPUs (Intel Xeon)."]}}